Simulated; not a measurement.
{"formula": "TiMoB4", "space_group": "Immm", "property": "electric field gradients and quadrupole couplings", "method": {"name": "r²SCAN", "program": "dft", "known_error": "In our tests on 74 crystals, 83 quadrupole couplings of various elements lay typically 10% from the measured ones, and within 25% four times in five, though small ones can be far off."}, "notes": ["The gradients are for atoms at rest. Vzz is the tensor's principal value of largest size. A coupling is the size of eQVzz/h, for the isotope's tabulated quadrupole moment Q (Stone, IAEA, INDC(NDS)-0833, 2021)."], "caution": "Some of these results are doubtful; see the notes after them.", "structure": {"cell": {"a": 3.043, "b": 5.263, "c": 6.423}, "sites": [["Ti", "2a", 0, 0, 0], ["Mo", "2c", 0.5, 0.5, 0], ["B", "8l", 0, 0.334, 0.253]], "relaxed_in": "r²SCAN", "starting_structure": "a calculated one from the Alexandria database"}, "values": {"sites": {"Ti": {"Vzz_1e21_V_per_m2": 2.0, "asymmetry": 0.47, "isotope": "49Ti", "quadrupole_coupling_size_MHz": 12.0, "highest_NQR_line_MHz": 2.51}, "Mo": {"Vzz_1e21_V_per_m2": -4.27, "asymmetry": 0.64, "isotope": "95Mo", "quadrupole_coupling_size_MHz": 2.27, "highest_NQR_line_MHz": 0.639}, "B": {"Vzz_1e21_V_per_m2": 0.36, "asymmetry": 0.65, "Vzz_axis": "at 66° to its shortest bond (to B)", "isotope": "11B", "quadrupole_coupling_size_MHz": 0.357, "highest_NQR_line_MHz": 0.191}}}, "ground_state": {"method": "r²SCAN", "program": "dft", "energy_above_hull_meV_per_atom": 42, "magnetic_order": "none"}, "notes_on_the_results": {"notes": ["By Löwdin's projections, B's p orbital along the axis of Vzz holds 0.88 electrons, and the two across it 0.87 each on average. These counts move charge from anions to cations, so they compare only between sites with like neighbours, and to about 0.03 electron. In our tests an imbalance of under 0.2 electron followed the gradient poorly.", "At Ti and Mo, a coarser mesh of k-points may change the gradient by up to a quarter, or by 0.04 × 10²¹ V/m² where it is small."]}, "run_times": {"this_property": ["r²SCAN single point with electric field gradients (6 atoms, 9,720 k-points): 11 s on 16 vCPUs (AMD EPYC).", "r²SCAN single point with electric field gradients (6 atoms, 3,600 k-points): 15 s on 4 vCPUs (AMD EPYC).", "r²SCAN single point (6 atoms, 1,728 k-points): 10 s on 4 vCPUs (AMD EPYC).", "Together these used 4.6 vCPU-minutes."]}}